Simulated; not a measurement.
{"formula": "LiInTeSe", "space_group": "I2_12_12_1", "property": "band gap", "method": {"name": "HSE06, without phonons or spin–orbit coupling, but for the values that name the coupling", "program": "dft", "known_error": "In our tests on 150 semiconductors to which it gave 1 to 4 eV, HSE06 missed the measured gap by 0.3 eV on average, and was up to about 1 eV too narrow in ionic ones."}, "notes": ["The change that spin–orbit coupling makes to the gap is from HSE06 made self-consistent with it.", "In our tests on 16 gaps under 4 eV, HSE06 with the coupling was 0.2 eV narrower than measured on average, and it can be 1 eV narrower in an ionic crystal."], "values": {"band_gap_eV": 2.4, "gap_type": "direct", "valence_top_at": "Γ", "conduction_bottom_at": "Γ", "least_direct_gap_eV": 2.4, "band_gap_with_spin_orbit_eV": 2.15, "least_direct_gap_with_spin_orbit_eV": 2.15}, "structure": {"cell": {"a": 6.11, "b": 6.318, "c": 12.053}, "sites": [["Li", "4c", 0, 0.25, 0.1033], ["In", "4c", 0, 0.25, 0.622], ["Te", "4a", 0.7751, 0, 0.25], ["Se", "4b", 0.25, 0.9927, 0]], "relaxed_in": "r²SCAN+rVV10", "starting_structure": "a calculated one, made by putting other elements into a structure from the Materials Project or the Crystallography Open Database and relaxing it with the learned potential PET-OMat"}, "ground_state": {"method": "r²SCAN+rVV10", "program": "dft", "energy_above_hull_meV_per_atom": 10, "band_gap_eV": 1.99, "band_gap_with_spin_orbit_eV": 1.77, "magnetic_order": "none"}, "run_times": {"this_property": ["HSE06 single point with band energies (8 atoms, 48 k-points, bands at 2 k-points): 18 s on 16 vCPUs (Intel Xeon).", "HSE06 single point (8 atoms, 16 k-points): 9 s on 16 vCPUs (Intel Xeon).", "HSE06+SOC single point (8 atoms, 16 k-points): 65 s on 16 vCPUs (Intel Xeon).", "Together these used 25 vCPU-minutes."]}}